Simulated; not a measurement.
{"formula": "RbHgI3·H2O", "space_group": "Cc", "property": "Bader charges", "method": {"name": "r²SCAN+rVV10, with Bader's analysis of the density", "program": "our DFT code", "known_error": "In our tests on over 100 crystals, our DFT code's and VASP's mean charges of an element differed by 0.01 e in the median, and by about 0.3 e at most, in perchlorates, where our DFT code's match a calculation with all the electrons."}, "notes": ["Sites are numbered by element in the order of the structure's list, and are given only where an element's atoms differ by 0.05 e or more.", "A Bader charge is not an oxidation state: in a salt it's usually smaller, and in an alloy it also counts how the atoms share the space.", "Our own script averages the atoms' charges, and gives any maximum of the density on a bond between two like atoms of a non-metal or metalloid to those atoms.", "The values leave out spin–orbit coupling.", "The remaining notes are on the crystal's structure and ground state.", "The gap in r²SCAN+rVV10 is typically 20 to 30% too narrow, by our tests.", "With spin–orbit coupling a gap in r²SCAN+rVV10 is usually too narrow, so it needn't be nearer the real one than the gap without."], "structure": {"cell": {"a": 10.991, "b": 9.649, "c": 8.811, "beta": 89.38}, "sites": [["Rb", "4a", 0, 0.1126, 0], ["Hg", "4a", 0.1262, 0.4656, 0.3196], ["O", "4a", 0.5045, 0.3573, 0.1764], ["H", "4a", 0.0771, 0.1875, 0.6371], ["H", "4a", 0.4393, 0.297, 0.144], ["I", "4a", 0.205, 0.1944, 0.3338], ["I", "4a", 0.2893, 0.3178, 0.8366], ["I", "4a", 0.459, 0.0061, 0.5756]], "relaxed_in": "r²SCAN+rVV10", "starting_structure": "a calculated one from the Open Quantum Materials Database"}, "values": {"mean_charges_e": {"Rb": 0.86, "Hg": 0.42, "O": -1.22, "H": 0.59, "I": -0.41}, "charges_of_unlike_sites_e": {"I1": -0.45, "I2": -0.44, "I3": -0.34}, "mean_basin_volumes_Å3": {"Rb": 29.4, "Hg": 27.5, "O": 20.1, "H": 2.9, "I": 50.0}}, "ground_state": {"method": "r²SCAN+rVV10", "program": "our DFT code", "energy_above_hull_meV_per_atom": 0, "magnetic_order": "none"}, "run_times": {"this_property": ["Our DFT code, r²SCAN+rVV10 single point with Bader charges (16 atoms, 100 k-points): 32 s on 16 vCPUs (Intel Xeon)."]}}